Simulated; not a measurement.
{"formula": "KGd2CuMo4O16", "space_group": "C2/c", "property": "Mössbauer parameters", "of": {"nucleus": "155Gd"}, "method": {"name": "r²SCAN", "program": "dft", "known_error": "In our tests its isomer shifts missed 17 measured ones by 0.02 mm/s on average, of a range of 0.7."}, "notes": ["The parameters are for atoms at rest. Velocities are for the γ ray of 86.5 keV. The coupling is eQVzz, for the ground level's tabulated quadrupole moment Q of +1270 mb (Stone, IAEA, INDC(NDS)-0833, 2021).", "The isomer shift is against a source in SmPd₃, from the density at the nucleus by a straight line that is fitted to the measured shifts of 17 sites. Thirteen of those sites are in closely related silicides, and none is in an oxide. In our tests on three metals, Vzz was 0.4 to 1.6 times the measured one.", "Spin–orbit coupling is left out, which can move the gradients at and beside Gd. In our tests it moved some heavy elements' by next to nothing, and Bi's in Bi₂Se₃ by over half.", "The gradients are those of the magnetic state, whose order, uneven filling of the orbitals or slight distortion can give a site a gradient or an asymmetry that the structure's symmetry forbids.", "The remaining notes are on the crystal's structure and ground state.", "The gap in r²SCAN is typically 20 to 30% too narrow, by our tests.", "r²SCAN can choose the wrong magnetic order, or give one to a crystal that really has none."], "caution": "The crystal's structure or ground state is in some doubt; see the notes after the results.", "structure": {"cell": {"a": 5.269, "b": 12.674, "c": 19.434, "beta": 93.38}, "sites": [["K", "4e", 0, 0.0319, 0.25], ["Gd", "8f", 0.0006, 0.1467, 0.4674], ["Cu", "4e", 0, 0.3118, 0.25], ["Mo", "8f", 0.0105, 0.2558, 0.6484], ["Mo", "8f", 0.018, 0.4388, 0.0929], ["O", "8f", 0.1053, 0.41, 0.3277], ["O", "8f", 0.1261, 0.1372, 0.8283], ["O", "8f", 0.1584, 0.3327, 0.043], ["O", "8f", 0.1767, 0.2385, 0.5685], ["O", "8f", 0.2261, 0.4528, 0.6025], ["O", "8f", 0.2323, 0.2932, 0.715], ["O", "8f", 0.2432, 0.0197, 0.5385], ["O", "8f", 0.2441, 0.3473, 0.8671]], "relaxed_in": "r²SCAN", "starting_structure": "a measured one from the Crystallography Open Database"}, "values": {"sites": {"Gd": {"isomer_shift_mm_per_s": 0.58, "quadrupole_coupling_mm_per_s": -2.19, "Vzz_1e21_V_per_m2": -4.98, "asymmetry": 0.54, "Vzz_axis": "towards a neighbouring O"}}}, "ground_state": {"method": "r²SCAN", "program": "dft", "energy_above_hull_meV_per_atom": 0, "magnetic_order": "antiferromagnetic", "kind_of_order_is_decided_in_this_method": false}, "notes_on_the_results": {"notes": ["No hyperfine field is given, since in our tests at Eu and Gd its contact part was 3 to 8 times the whole measured field.", "The remaining notes are on the crystal's structure and ground state.", "The magnetic order is undecided, since the lowest states are too close to rank with confidence."]}, "run_times": {"this_property": ["r²SCAN single point with electric field gradients (48 atoms, 75 k-points, spin-polarised): 3.4 min on 16 vCPUs (AMD EPYC)."]}}